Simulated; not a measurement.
{"formula": "ZnVSF5", "space_group": "P-1", "property": "magnetic ordering temperature, exchange couplings and magnons", "method": {"name": "r²SCAN+U (U = 1 eV on V) fit to collinear orders' energies, with a classical Monte Carlo", "program": "The DFT code and UppASD 6.0.2", "known_error": "On oxides and fluorides with a U it was mostly too low, and came within a quarter of the measured ordering temperature for 7 of 9 in our first test but only 1 of 11 in a second, where it gave 0.1 to 2 times the measured one, and it was far too high for a ferromagnetic iodide."}, "notes": ["The couplings are from the energies of collinear orders, with the relaxed crystal held. 20 runs were made, in cells of up to 32 atoms. The k-meshes have 32 to 75 points.", "The Curie–Weiss temperature is much rougher than an ordering temperature, and can have the wrong sign where couplings compete.", "With a U the couplings and magnons may still be too strong. Classical spins order too low, which can hide that in the temperature.", "An element's sites are numbered as they come in the structure.", "The remaining notes are on the crystal's structure and ground state.", "In our tests on five chlorides and bromides, the gap in r²SCAN with a U was up to 1.5 eV too narrow. We have tested no fluoride, whose gap may be several eV too narrow.", "r²SCAN+U can choose the wrong magnetic order, or give one to a crystal that really has none."], "caution": "Some of these results are doubtful; see the notes after them.", "structure": {"cell": {"a": 6.135, "b": 6.297, "c": 8.873, "alpha": 91.7, "beta": 103.85, "gamma": 108.62}, "sites": [["Zn", "2i", 0.1105, 0.5315, 0.2301], ["V", "1a", 0, 0, 0], ["V", "1e", 0.5, 0.5, 0], ["S", "2i", 0.1612, 0.5937, 0.4927], ["F", "2i", -0.0406, 0.8146, 0.8256], ["F", "2i", 0.2273, 0.5583, 0.8823], ["F", "2i", 0.1359, 0.8245, 0.1296], ["F", "2i", 0.305, 0.1757, -0.0154], ["F", "2i", 0.4155, 0.5606, 0.1859]], "relaxed_in": "r²SCAN+U (U = 1 eV on V)", "starting_structure": "a calculated one from the Alexandria database"}, "values": {"neel_temperature_K": null}, "ground_state": {"method": "r²SCAN+U", "program": "dft", "energy_above_hull_meV_per_atom": 133, "magnetic_order": "antiferromagnetic"}, "notes_on_the_results": {"notes": ["The fit is too poor for any of the figures below to be given as a value. Such a misfit comes from couplings of more than two spins, from orbitals that are filled differently in different orders, or from longer couplings than could be fitted.", "They are fitted to E = −Σ J e·e over pairs of unit vectors, so a positive J favours parallel spins. There are 8 couplings, out to 8.8 Å, which take in those of longer bonds. Of the couplings, 7 are too small to tell from none, and taken as none. The fit has no separate term for one bond within that reach. The fit misses the energies by 54 meV per spin, where those energies span 190 meV per spin. The spins are V1 2.1 and V2 1.7 μB, by the orders' net moments.", "The chief couplings in meV, each with the first atom's number of such neighbours: V1–V2 +29.2 (2 at 3.63 Å).", "All of one atom's couplings add up to: V1 +58.5, V2 +58.5 meV.", "In the model this order is stable against every small turn, so no spiral, canting or other order lies lower.", "In a classical Monte Carlo (UppASD) it orders at 5.7 K, against 226 K in mean field. Its couplings of over a twentieth of the strongest join the spins only into chains. The Monte Carlo's figure then rests on what little holds the order together, and on the shape of the sample that was simulated, so it isn't given as a value. Whether and where the real crystal orders would also depend on quantum fluctuations and on the anisotropy, which is left out. The Curie–Weiss temperature is +221 K.", "Magnons, by UppASD's linear spin-wave theory without anisotropy: their band is 122 meV wide, and a softer mode lies below the long waves, so no speed is given for them.", "With the same couplings, quantum spins that all had one S would have mean-field and Curie–Weiss temperatures (S + 1)/S times as large as these classical ones. But the model's moments differ in size, and if the real spins do too, no such factor holds.", "The remaining notes are on the crystal's structure and ground state.", "The crystal's relaxation moved far from the starting structure."]}, "run_times": {"this_property": ["r²SCAN+U single point, 20 runs (spin-polarised): from 19 s (32 atoms, 32 k-points) to 60 s (32 atoms, 36 k-points) on 16 vCPUs (AMD EPYC), summing to 11 min.", "UppASD, classical Heisenberg Monte Carlo temperature scan with the model's ground state and spin waves (4 spins and 4 couplings per cell, supercells of some thousands of spins): 26 s on 16 vCPUs (AMD EPYC).", "Together these used 3.1 vCPU-hours."]}}